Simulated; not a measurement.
{"material": "A free film of wurtzite (P6₃mc) AlN with (0001) faces, 7 layers of cations thick, in a 2×2 cell, at its crystal's own lattice, with 3 × (OH⁻ added on the polarisation's positive face and H⁺ added on its negative one) in the cell, doped with 1 × (1 Lu for Al) in the cell", "series": ["A free film of wurtzite (P6₃mc) AlN with (0001) faces, 7 layers of cations thick, in a 2×2 cell, at its crystal's own lattice, with 3 × (OH⁻ added on the polarisation's positive face and H⁺ added on its negative one) in the cell, doped with 1 × (a dopant's neutral group) in the cell. What changes is the dopant."], "method": "Plane-wave PAW DFT in VASP 6.6.1, with static nuclei and a 600 eV cutoff, on a neutral periodic film of Al27LuN28H6O3 with 14 Å of vacuum and a dipole correction. It was cut from the crystal's r²SCAN+rVV10 structure (indexed on a cell of 3.102, 3.102 and 4.970 Å at 90.0°, 90.0° and 120.0°), with a face of 6.203 × 6.203 Å at 60.0°. The 4f shell of Lu is held in the core. Energies are on a 3×3 k-mesh. Levels are on a 2×2 one with Γ, which can miss a band's edge, and so are HSE06's energies, as differences from r²SCAN+rVV10's. One-shot HSE06 is HSE06's energy and levels on r²SCAN+rVV10's orbitals, without self-consistency. There is no vibrational energy, substrate or electrode. The cell has 28 cation sites, 4 in each layer, so the dopants aren't dilute. At each depth the learned potential PET-MAD, with an electrostatic term of ours, searched their sites and surroundings, from the undoped film's r²SCAN+rVV10 structure. The dopants stay in the named layers of cations, or for an anion beside them, and anything that only balances their charge may lie about a layer further. The middle is only 3 layers under a face's, so it isn't the bulk. The faces' water and hydroxyls start as in the undoped film. Their protons may move, and their O may be replaced or taken, but they weren't otherwise searched again. A vacancy is the undoped film's site that ends empty, so one at an adsorbed water's or hydroxyl's place means that this has filled the vacancy in the lattice. r²SCAN+rVV10 relaxed the lowest few, with every atom free and steps from PET-MAD, and the other functionals' values are single points on the lowest that keeps the phase, or failing that the lowest. For the solution energy the undoped film takes up 1 cation of rock-salt LuN and gives off 1 cation of wurtzite AlN. By our own mark, a doped film keeps its phase if the bonds of the half of its cations that lie furthest from the dopants are, as vectors, within 0.16 Å of the undoped film's on average.", "known_errors": ["r²SCAN+rVV10's segregation energies, against 4 estimated from annealed surfaces (Y in ZrO2 and Al2O3, Ca in MgO and Mg in Al2O3): 143% off on average (our mark is 50%), and 3 are too large in size; 4 of 4 have the right sign. This missed our marks. Their trends across dopants, and the solution energies, are unchecked.", "The crystals' ionisation energies in HSE06, one-shot or self-consistent, against 9 from photoemission on oxides and GaN: 7% off on average (our mark is 10%), and 3 are too large in size; the changes between them are 71% off (mark 50%), and 24 of 27 go the right way. This missed our marks.", "A search with twice the effort, from another seed, found a lower form, by over 0.05 eV a cell, in 3 of 35 of the dopants' depths that keep their phase. The largest gain was 1.05 eV a cell, or 70% of their mean solution energy.", "With hydrogen on the faces, the levels depend on which of several nearly tied arrangements is lowest. In 33 of our first 94 watered films with several forms, those within 0.1 eV of each other differed by over 0.5 eV in the vacuum's step, and by up to 1.9 eV, or 30% of an ionisation energy.", "In PBEsol, Quantum ESPRESSO's energies for each area differ from VASP's by 1.1% on average, in 82 of our bare films.", "On average over the 39 of our bare AlN films that had both, one-shot HSE06 differs from self-consistent HSE06 by 0.2% in the energy for each area, +0.12 eV (+1.9%) in the ionisation energy and +0.01 eV (+0.3%) in the gap.", "A dopant's own empty level may be further off. One-shot gaps are wider than self-consistent ones by 10% in TiO2, 32% in CeO2, and within 5% of them in our other compounds that had both.", "A doped film often has several nearly tied forms, and which is lowest can change the vacuum's step by 1 eV, or as much as its whole size."], "doubts": ["Some of these results are doubtful; see the notes after them."], "thickness_at_the_crystal's_density_nm": 1.74, "the_polarisation's_positive_face": "top", "segregation_energy_eV_per_Lu": {"about": "The film's energy with the dopants there, over that with them in its middle.", "in the top layer": {"r²SCAN+rVV10": -3.076, "r²SCAN": -3.095, "PBEsol": -2.729, "LDA": -2.718, "one-shot HSE06": -3.167, "methods_agree_on_the_sign": "yes"}, "in the bottom layer": {"r²SCAN+rVV10": 0.137, "r²SCAN": 0.116, "PBEsol": 0.1, "LDA": 0.11, "one-shot HSE06": 0.085, "methods_agree_on_the_sign": "yes"}}, "about_the_edges": "Against the vacuum beside each face. The film's own edges are its last filled and first empty levels, wherever in the film they lie.", "the_undoped_film's_own_edges_eV": {"r²SCAN+rVV10": {"top": {"ionisation_energy": 5.37, "electron_affinity": 2.67}, "bottom": {"ionisation_energy": 3.49, "electron_affinity": 0.79}, "gap": 2.7}, "one-shot HSE06": {"top": {"ionisation_energy": 6.02, "electron_affinity": 2.7}, "bottom": {"ionisation_energy": 4.14, "electron_affinity": 0.82}, "gap": 3.32}}, "about_the_sites": "Coordinations are Hoppe's effective ones, with their weighted bond lengths, and charges are Bader's.", "with_the_dopants": {"in the top layer": {"search": "PET-MAD relaxed 409 starts, of which 0 left the phase, and r²SCAN+rVV10 relaxed 2. Of PET-MAD's starts, 4 came from the forms that like dopants or hosts take. The others ended +0.35 eV from this one.", "r²SCAN+rVV10_change_in_the_bonds_far_from_them_A": 0.0, "that_change_in_each_layer_from_the_top_A": [0.65, 0.14, 0.04, 0.01, 0.0, 0.0, 0.0], "solution_energy_eV_per_Lu": {"r²SCAN+rVV10": -0.992, "r²SCAN": -1.035, "PBEsol": -0.723, "LDA": -0.806, "one-shot HSE06": -1.074, "methods_agree_on_the_sign": "yes"}, "change_from_the_undoped_film_in_the_top's_vacuum_over_the_bottom's_eV": {"r²SCAN+rVV10": -0.24, "r²SCAN": -0.24, "PBEsol": -0.2, "LDA": -0.19}, "the_film's_own_edges_eV": {"r²SCAN+rVV10": {"top": {"ionisation_energy": 4.94, "electron_affinity": 2.42}, "bottom": {"ionisation_energy": 3.3, "electron_affinity": 0.79}, "gap": 2.52}, "one-shot HSE06": {"top": {"ionisation_energy": 5.55, "electron_affinity": 2.45}, "bottom": {"ionisation_energy": 3.91, "electron_affinity": 0.82}, "gap": 3.1}}, "r²SCAN+rVV10_sites": [{"what": "Lu", "depth_under_the_top_layer_A": -0.26, "coordination": 5.4, "bond_A": 2.281, "bader_charge_e": 2.03}]}, "in the middle": {"search": "PET-MAD relaxed 175 starts, of which 0 left the phase, and r²SCAN+rVV10 relaxed 2. Of PET-MAD's starts, 1 came from the forms that like dopants or hosts take. The others ended +0.06 eV from this one.", "r²SCAN+rVV10_change_in_the_bonds_far_from_them_A": 0.01, "that_change_in_each_layer_from_the_top_A": [0.01, 0.03, 0.08, 0.12, 0.05, 0.01, 0.01], "solution_energy_eV_per_Lu": {"r²SCAN+rVV10": 2.084, "r²SCAN": 2.06, "PBEsol": 2.005, "LDA": 1.912, "one-shot HSE06": 2.093, "methods_agree_on_the_sign": "yes"}, "change_from_the_undoped_film_in_the_top's_vacuum_over_the_bottom's_eV": {"r²SCAN+rVV10": -0.15, "r²SCAN": -0.15, "PBEsol": -0.13, "LDA": -0.13}, "the_film's_own_edges_eV": {"r²SCAN+rVV10": {"top": {"ionisation_energy": 5.38, "electron_affinity": 2.52}, "bottom": {"ionisation_energy": 3.65, "electron_affinity": 0.78}, "gap": 2.87}, "one-shot HSE06": {"top": {"ionisation_energy": 6.02, "electron_affinity": 2.55}, "bottom": {"ionisation_energy": 4.29, "electron_affinity": 0.82}, "gap": 3.47}}, "r²SCAN+rVV10_sites": [{"what": "Lu", "depth_under_the_top_layer_A": 7.71, "coordination": 4.0, "bond_A": 2.088, "bader_charge_e": 1.8}]}, "in the bottom layer": {"search": "PET-MAD relaxed 352 starts, of which 0 left the phase, and r²SCAN+rVV10 relaxed 2. Of PET-MAD's starts, 4 came from the forms that like dopants or hosts take. The others ended +0.02 eV from this one.", "r²SCAN+rVV10_change_in_the_bonds_far_from_them_A": 0.0, "that_change_in_each_layer_from_the_top_A": [0.0, 0.0, 0.0, 0.01, 0.02, 0.05, 0.19], "solution_energy_eV_per_Lu": {"r²SCAN+rVV10": 2.22, "r²SCAN": 2.177, "PBEsol": 2.105, "LDA": 2.022, "one-shot HSE06": 2.179, "methods_agree_on_the_sign": "yes"}, "change_from_the_undoped_film_in_the_top's_vacuum_over_the_bottom's_eV": {"r²SCAN+rVV10": -0.32, "r²SCAN": -0.32, "PBEsol": -0.3, "LDA": -0.31}, "the_film's_own_edges_eV": {"r²SCAN+rVV10": {"top": {"ionisation_energy": 5.37, "electron_affinity": 2.45}, "bottom": {"ionisation_energy": 3.81, "electron_affinity": 0.89}, "gap": 2.92}, "one-shot HSE06": {"top": {"ionisation_energy": 6.02, "electron_affinity": 2.44}, "bottom": {"ionisation_energy": 4.46, "electron_affinity": 0.87}, "gap": 3.59}}, "r²SCAN+rVV10_sites": [{"what": "Lu", "depth_under_the_top_layer_A": 15.34, "coordination": 3.9, "bond_A": 2.077, "bader_charge_e": 1.82}]}}, "r²SCAN+rVV10_structure_with_the_dopants_in_the_top_layer": {"cell_A": [[6.203, 0.0, 0.0], [3.102, 5.372, 0.0], [0.0, 0.0, 32.9]], "fractional_positions": {"H": "0.4955 0.1967 0.7874; 0.2313 0.0042 0.7843; 0.1111 0.8219 0.7806; 0.6684 0.6620 0.2126; 0.1651 0.1651 0.2126; 0.6685 0.1652 0.2126", "N": "0.1469 0.9417 0.7649; 0.5298 0.1930 0.7571; 0.6148 0.7048 0.6992; 0.1497 0.1988 0.6965; 0.3244 0.8396 0.6222; 0.8268 0.3388 0.6218; 0.3440 0.3252 0.6216; 0.8381 0.8190 0.6213; 0.1652 0.1665 0.5460; 0.1682 0.6629 0.5460; 0.6695 0.1615 0.5460; 0.6632 0.6658 0.5456; 0.8332 0.3312 0.4702; 0.3340 0.3308 0.4701; 0.8341 0.8302 0.4701; 0.3324 0.8317 0.4700; 0.6670 0.6641 0.3944; 0.6673 0.1643 0.3944; 0.1666 0.1647 0.3944; 0.1671 0.6641 0.3938; 0.3353 0.8324 0.3184; 0.8310 0.8323 0.3184; 0.3353 0.3280 0.3184; 0.8338 0.3310 0.3183; 0.1674 0.6642 0.2443; 0.6673 0.6645 0.2437; 0.1676 0.1640 0.2437; 0.6673 0.1640 0.2436", "O": "0.9570 0.5944 0.7553; 0.2071 0.6423 0.6936; 0.7514 0.0967 0.6916", "Lu": "0.8005 0.3428 0.7326", "Al": "0.7364 0.8810 0.7276; 0.2352 0.3955 0.7267; 0.2844 0.8715 0.7121; 0.6574 0.6708 0.6426; 0.1598 0.1781 0.6406; 0.6810 0.1516 0.6394; 0.1715 0.6577 0.6387; 0.3310 0.8338 0.5649; 0.8309 0.3341 0.5648; 0.3367 0.3287 0.5644; 0.8341 0.8267 0.5643; 0.1673 0.6640 0.4889; 0.1663 0.1649 0.4889; 0.6677 0.1635 0.4888; 0.6655 0.6649 0.4886; 0.8336 0.3310 0.4131; 0.3334 0.3316 0.4129; 0.8346 0.8304 0.4129; 0.3329 0.8309 0.4129; 0.6662 0.6662 0.3374; 0.6663 0.1633 0.3374; 0.1689 0.1635 0.3374; 0.1672 0.6642 0.3362; 0.8340 0.3309 0.2619; 0.3278 0.8246 0.2609; 0.8465 0.8247 0.2609; 0.3278 0.3433 0.2609"}}, "notes_on_the_results": {"doubts": ["With the host's own atoms put back, the film with the dopants in the top layer relaxes in PET-MAD to 0.84 eV over the undoped film, so its values probably include a lasting rearrangement of the host or its protons."]}, "run_times": ["a crystal's r²SCAN+rVV10 relaxation in VASP, with steps from PET-MAD, 2 runs (2 to 4 atoms): 105 to 162 s each on 8 vCPUs (AMD EPYC, Intel Xeon).", "a search of the faces with the learned potential PET-MAD, 4 runs (14 to 65 atoms): 182 to 377 s each on 16 vCPUs (AMD EPYC, Intel Xeon).", "a film's r²SCAN+rVV10 relaxation in VASP, with steps from PET-MAD, 8 runs (65 atoms): 493 to 977 s each on 32 vCPUs (AMD EPYC, Intel Xeon).", "a search of the dopants' sites with the learned potential PET-MAD, 10 runs (65 atoms): 88 to 246 s each on 32 vCPUs (AMD EPYC, Intel Xeon).", "a search of the dopants' sites with the learned potential PET-MAD, 3 runs (65 atoms): 25 to 84 s each on 8 vCPUs (AMD EPYC, Intel Xeon).", "a film's single points in VASP, in r²SCAN+rVV10, r²SCAN, PBEsol and the LDA, with Bader's charges by critic2, 4 runs (65 atoms): 830 to 1,010 s each on 32 vCPUs (AMD EPYC, Intel Xeon).", "a film's one-shot HSE06 single point in VASP, after one in r²SCAN+rVV10, 4 runs (65 atoms): 595 to 884 s each on 16 vCPUs (AMD EPYC, Intel Xeon).", "a crystal's single points in VASP, in r²SCAN+rVV10, r²SCAN, PBEsol and the LDA, with Bader's charges by critic2, 3 runs (2 to 16 atoms): 85 to 229 s each on 8 vCPUs (AMD EPYC, Intel Xeon).", "a crystal's one-shot HSE06 single point in VASP, after one in r²SCAN+rVV10, 3 runs (2 to 16 atoms): 62 to 93 s each on 8 vCPUs (AMD EPYC, Intel Xeon)."]}